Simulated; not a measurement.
{"formula": "La2Ir3Ga", "space_group": "R-3m", "property": "optical response and colour of a metal", "method": {"name": "r²SCAN", "program": "dft", "known_error": "In our tests on 21 metals, its reflectance near 633 nm missed the measured one by 4 percentage points in the median, but by 19 to 28 in copper, TiN and AuAl₂, and in an earlier test by 38 in VN."}, "notes": ["The spectrum is that of independent particles, without local fields or spin–orbit coupling. The free electrons' damping isn't calculated, but taken as 0.1 eV. The transitions between bands are smeared by 0.1 eV, and their lifetimes, which would smooth peaks and dips, are left out.", "A reflectance is a flat surface's at normal incidence, and the colour is that of its mirror reflection in daylight. They and ε are means over polarisations. The film is free-standing and has that mean ε, and the sunlight is AM1.5G. The sphere is far smaller than the wavelength, and a value for a range is a mean over photon energy.", "r²SCAN misplaces the f levels of La, so the transitions from or to them are unreliable.", "The lowest plasmon is taken as the first energy at which ε₁ rises through zero with an ε₂ under 2, or under 5 if that zero is sharp. The strongest peak of energy loss can lie far higher. Over 8 eV ε₁ often grazes zero, so the plasmon can be many eV wide, and another zero could have counted. Its energy hasn't been tested against measurement."], "structure": {"cell": {"a": 5.704, "c": 12.233}, "sites": [["La", "6c", 0, 0, 0.3715], ["Ir", "9d", 0.5, 0, 0.5], ["Ga", "3a", 0, 0, 0]], "relaxed_in": "r²SCAN", "starting_structure": "a calculated one from the Alexandria database"}, "values": {"unscreened_plasma_energy_of_free_electrons_eV": 3.8, "polarisation_of_plasmon_and_onset": "none, as they are those of the mean ε", "lowest_plasmon_eV": 12.81, "interband_onset_eV": null, "reflectance_percent": {"450 nm": 52, "550 nm": 52, "633 nm": 56, "650 nm": 58}, "permittivity_at_633_nm": {"ε1": -0.88, "ε2": 22}, "interband_ε2": {"0.5 eV": 50, "0.75 eV": 42, "1 eV": 38, "1.25 eV": 32, "1.5 eV": 31, "2 eV": 21, "3 eV": 19, "5 eV": 8.9}, "plasmonic_quality_−ε1/ε2_at_633_nm": 0.04, "colour_CIELAB": {"L*": 78, "a*": 3, "b*": 0, "C*": 3}, "sunlight_absorbed_by_an_opaque_piece_percent": 42, "daylight_through_a_10_nm_film_percent": 22, "width_of_hyperbolic_range_eV": 0.0, "absorption_of_a_small_sphere_in_water_um2_per_um3": {"400 to 700 nm": 12, "700 to 1350 nm": 4.1}, "mean_interband_ε2_from_800_to_2500_nm": 37}, "ground_state": {"method": "r²SCAN", "program": "dft", "energy_above_hull_meV_per_atom": 16, "magnetic_order": "none"}, "notes_on_the_results": {"notes": ["The mean ε₁ first rises through zero at 0.81 eV, but with an ε₂ of 43 that is too damped to count as a plasmon. The lowest zero that is sharp, or has little loss, is the plasmon at 12.81 eV.", "The mean ε₂ of the transitions between bands is already over 1 at 0.3 eV, the lowest energy that is looked at, so no onset is given. A clear window, in which it stays under 1 just above the plasmon, is looked for only where the plasmon lies under 5 eV.", "At 633 nm, by axis, ε is −1.4 + 22i across c and 0.21 + 22i along c.", "The absorption of a small sphere of it in water has no strong, clear peak between 0.5 and 5 eV, but rises to 59 μm² per μm³ by 5 eV. The sphere's plasmon needs ε₁ near −3.5 and a small ε₂.", "From 0.78 eV to 1.70 eV, ε₁ is negative for one polarisation and positive for another, and that is the widest of several such stretches. But to count as hyperbolic it has to be larger in size than ε₂ in both, and no such range is 0.05 eV wide. Within that stretch it comes nearest at 1.32 eV, where ε is 12 + 30i across c and −14 + 32i along c."]}, "run_times": {"this_property": ["r²SCAN single point with independent-particle optics (6 atoms, 676 k-points, 338-point k-mesh for the optics, 118 bands, k·p interpolation between the k-points): 57 s on 4 vCPUs (AMD EPYC)."]}}